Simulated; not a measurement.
{"formula": "Mg4MnNb3N8", "space_group": "R-3m", "property": "magnetocrystalline anisotropy and orbital moments", "method": {"name": "r²SCAN with spin–orbit coupling, in the projected form, by second variation, summed by tetrahedra", "program": "dft", "known_error": "On 20 ferromagnetic metals in our tests, given their measured structures and orders, it had the measured easy direction for 16 and the anisotropy constant within a factor of two for 10, but another order can reverse its sign. r²SCAN has no unique form for spins that can tilt. On 60 random magnets with small cells, in the DFT code but with smearing, older PAW data and coarser k-meshes, the spin–orbit part in its multicollinear form, which we trust less, differed from the projected form's by a median of 21%, and had the other sign for 6. In the projected form, second variation came within 10% of self-consistent runs for 56 of the 58 of those that had both."}, "notes": ["The anisotropy is for 0 K, and includes the dipolar energy. We haven't tested the orbital moments against measurements.", "The remaining notes are on the crystal's structure and ground state.", "r²SCAN can give a metal moments that are too large, or that the real one lacks, and can choose the wrong order."], "caution": "The crystal's structure or ground state is in some doubt; see the notes after the results.", "structure": {"cell": {"a": 6.141, "c": 15.227}, "sites": [["Mg", "3a", 0, 0, 0], ["Mg", "9e", 0.5, 0, 0], ["Mn", "3b", 0, 0, 0.5], ["Nb", "9d", 0.5, 0, 0.5], ["N", "6c", 0, 0, 0.2472], ["N", "18h", 0.1693, 0.8307, 0.5791]], "relaxed_in": "r²SCAN", "starting_structure": "a calculated one from the Alexandria database"}, "values": {"anisotropy_constant_MJ_per_m3": -0.13, "anisotropy_energy_meV_per_magnetic_atom": -0.13, "easy_plane_at_right_angles_to": "c", "direction_is_clear_of_the_k_point_error": true, "field_that_turns_it_out_of_the_plane_T": 1.1, "spin_magnetisation_T": 0.3, "orbital_moments_μB": {"spins along c": {"Mn": -0.003, "Nb": -0.002}, "spins along a": {"Mn": -0.008, "Nb": -0.002}}}, "ground_state": {"method": "r²SCAN", "program": "dft", "energy_above_hull_meV_per_atom": 77, "magnetic_order": "ferromagnetic"}, "notes_on_the_results": {"notes": ["Spin–orbit coupling is added to the collinear state by second variation. In r²SCAN the spin moments within atomic spheres are Mn 3.63, Nb 0.04 μB.", "The spins lie in the plane at right angles to c. Along c they cost 0.133 meV per magnetic atom more, so K = −0.128 MJ/m³, to within about 0.004 from the k-points and how they are summed.", "In meV per magnetic atom, the energy along a less that along c is made of −0.122 from spin–orbit coupling in second variation with smearing, −0.006 from removing the smearing and −0.005 from the dipolar fields between the atoms (without a sample's shape). Half the change in each element's spin–orbit energy is Mg +0.000, Mn −0.109, Nb −0.019, N +0.004. That splits what two elements cause together equally between them, and would add up to the first part if second order were exact.", "Orbital moments are means over a site's atoms, projected on orthogonalised (Löwdin) atomic orbitals, in second variation, and positive where parallel to the atom's spin.", "As a magnet it has no easy axis, and so no magnetic hardness.", "The dipolar part is summed over the spin density of the run without spin–orbit coupling. It leaves out each atom's field on itself, taking an atom to be all the points that lie nearest to it. With touching spheres as the atoms, it would be −0.002 meV per magnetic atom, in place of −0.005.", "In its projected form, r²SCAN sees the spin density only along the direction that is being tested, so a tilt of the spins away from that direction has no exchange field.", "The finest k-mesh has 1,728 points. The directions' energies are summed on it by tetrahedra, which have no smearing but converge more slowly with the k-mesh. The density, the spin and orbital moments and the elements' shares have a Gaussian smearing of 0.1 eV. The PAW data and the cutoff, of 561 eV, are the defaults of the DFT code.", "The remaining notes are on the crystal's structure and ground state.", "Without a U, r²SCAN may turn an insulating nitride with moments into a metal: in our tests HSE06 opened a gap of over 0.3 eV in 12 of 40 such metals."]}, "run_times": {"this_property": ["r²SCAN single point (16 atoms, 6×6×6 k-mesh, spin-polarised): 28 s on 4 vCPUs (Intel Xeon).", "NumPy and SciPy, dipolar sum over the spin density: 11 s on 4 vCPUs (Intel Xeon).", "r²SCAN single point with force-theorem magnetic anisotropy, continued from the converged state (16 atoms, 6×6×6 k-mesh, 12×12×12 k-mesh for the non-self-consistent bands, spin-polarised): 4.0 min on 4 vCPUs (Intel Xeon).", "Together these used 18 vCPU-minutes."]}}